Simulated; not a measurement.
{"fragment": "CF3CHO", "formula": "C2HOF3", "covered_by": "I*, 3 in the cell, or 2.9 a nm²", "face": "Ir(111)", "about": "Part of a network of reactions for the thermal atomic layer deposition of Ir on itself. The slab was cut from the crystal at rev-vdW-DF2's lattice (a = 3.859 Å), and is 11.1 Å thick, with its lowest 67% of atoms held. In rev-vdW-DF2's tests of this slab with Cl, CO and an adatom, a finer k-mesh than the energies' moved an energy of adsorption by up to 0.02 eV (1.0%), a wider cell (where the site was the same) by 0.05 eV (2.3%), and more held layers by 0.06 eV (2.9%), where the percentages are of those energies' mean size.", "method": "Plane-wave PAW DFT in our DFT code. rev-vdW-DF2 made the structures and vibrations, from starts that learned potentials proposed, and r²SCAN+rVV10, optB88-vdW and RPBE are single points on those structures. optB88-vdW is close kin to rev-vdW-DF2, so their agreement shows little. RPBE has no dispersion, so it binds large fragments too weakly, to the slab and to each other. A star marks what is adsorbed. Energies are electronic, with no zero-point energy unless they say so. PET-MAD ran with D3 dispersion. The slab is Ir96, with its lowest 64 atoms held, in a cell of 1.03 nm² by 27.5 Å, with a dipole correction. Its k-mesh is 2×2 shifted for structures and 3×3 shifted for energies, which are extrapolated from a Gaussian smearing of 0.2 eV. Each energy had a search for lower electronic states. rev-vdW-DF2's also tested for a magnet, and the other methods have spin only where it found one. In a bond or a structure the slab's atoms are marked (s) and the layer's (l), and z is from the slab's highest atom under the layer alone. Atoms count as bonded within 1.22 times the sum of their covalent radii plus 0.1 Å, and hollows of different stacking aren't told apart. Wavenumbers are with the slab held still, so by the reduced mass the stretch of a bond to one of its atoms is too low, by up to about half where that atom is much the lighter. The layer is held still too, so the stretch of a heavy atom's bond to one of its light atoms can be several times too low. The layer's copies are spectators, and whatever the equation names is added to them. Every structure has that same count, which stay whole on the slab but are arranged anew, and its energy is taken against the layer alone, as its own search arranged it, which needn't be the lowest way. What is added can squeeze the spectators into the rest of a small cell, which can cost more than on a wide face at this coverage. Only a metal atom that is added, bare or in a complex, may bond to spectators, and not if one of its ligands is their like. Any other bond to one counts as another species, and so as another step. Whether such a layer would form, or last at a process's temperature, isn't tested here.", "the_layer_alone_in_rev-vdW-DF2": {"copies_by_their_bonds": {"I to 3 Ir": 3}}, "known_errors": ["Against 9 binding energies of H, O and small molecules on Ru, Rh and Ir, derived from measurements, the mean absolute error was 0.33 eV (29% of the mean size) in rev-vdW-DF2, 0.49 (43%) in r²SCAN+rVV10, 0.33 (29%) in optB88-vdW and 0.29 (25%) in RPBE. In rev-vdW-DF2, all of them were too strong. RPBE's error is mostly that of NH₃ and two alkanes, which it binds too weakly or not at all. In rev-vdW-DF2, 7 differences between them of over 0.2 eV (0.61 on average) were 25% off, and 100% had the right sign. So rev-vdW-DF2 missed our pass mark (0.2 eV and 25%, with differences under 50% off and 85% right in sign). Trends between faces are barely tested. No measured case had a halogen, a precursor or a large ligand, or was on Mo or a compound.", "That check is of clean faces. Among spectators only two values were checked, water's binding among O on Ru and CO's barrier to burning among O on Rh (with 0.44 of a layer, against the measured 0.5), and the mean absolute error was 0.18 eV (20% of the mean size) in rev-vdW-DF2, 0.33 (37%) in r²SCAN+rVV10, 0.18 (21%) in optB88-vdW and 0.27 (30%) in RPBE. These are too few for a pass.", "A lower arrangement may exist. A fragment that is no step's reactant has seldom had such a start.", "Of 161 random states and tops on covered faces, a search twice as long from another seed found one lower by over 0.1 eV for 29 (18%), by 1.12 eV at most, and only a higher one for 25. It found one for 1 of the 2 that had none.", "In 14 random cases with no spin in the narrower cells, VASP's r²SCAN+rVV10 gave the saddles' heights over their two ends within 0.008 eV of this program's on average (1.0% of their mean size), and 0.04 eV at worst."], "search": "The learned potential PET-MAD relaxed 72 starts, and then 32 changes to the lowest. Another learned potential relaxed the lowest again. DFT relaxed 5 of the proposed structures.", "reaction": "CF3CHO(g) → CF3CHO*", "its_energy_eV": {"covered": {"rev-vdW-DF2": -1.18, "r²SCAN+rVV10": -1.51, "optB88-vdW": -1.26, "RPBE": -0.08, "range": "1.43 eV, 142% of their mean size (0.33 eV without RPBE)", "signs": "agree"}, "clean": {"rev-vdW-DF2": -1.14, "r²SCAN+rVV10": -1.5, "optB88-vdW": -1.15, "RPBE": -0.02}}, "rise_from_the_clean_face_eV": {"rev-vdW-DF2": -0.05, "r²SCAN+rVV10": -0.01, "optB88-vdW": -0.11, "RPBE": -0.06, "range": "0.10 eV, of values near zero (0.10 eV without RPBE)", "signs": "too near zero to tell"}, "in_rev-vdW-DF2": {"bonded": "O to 1 Ir; C to 1 Ir", "bonded_on_the_clean_face": "O to 2 Ir; C to 1 Ir", "bonds_to_the_slab_Å": {"O1–Ir(s)": [2.02], "C2–Ir(s)": [2.13]}, "own_bonds_Å": {"O1–C2": 1.39, "C2–H3": 1.11, "C2–C4": 1.53, "C4–F5": 1.36, "C4–F6": 1.36, "C4–F7": 1.36}, "bader_charge_e": -0.65, "bader_charges_e": {"O1": -0.93, "C2": 0.46, "H3": 0.03, "C4": 1.7, "F5": -0.64, "F6": -0.62, "F7": -0.65}, "work_function_eV": {"the_layer_alone": 4.5, "with_it": 4.96}, "wavenumbers_cm-1": "28 58 64 118 171 223 245 399 478 506 544 618 670 819 926 1021 1074 1100 1175 1269 2834", "to_the_nearest_spectators_Å": ["H3–I(l) 3.40", "O1–I(l) 3.56", "F7–I(l) 3.90"], "structure_Å": "O1 0.00 0.00 1.99; C2 1.37 0.19 2.08; H3 1.62 1.22 2.42; C4 1.95 -0.75 3.14; F5 3.29 -0.60 3.27; F6 1.40 -0.46 4.36; F7 1.70 -2.06 2.91; Ir(s) -0.50 0.09 0.04; Ir(s) 2.18 0.08 0.11; I(l) 3.57 4.00 2.21; I(l) -3.25 -1.44 2.22; I(l) 3.55 -5.42 2.21"}, "run_times": ["a search for a fragment's layers with the learned potential PET-MAD (106 atoms): 1,643 s on 16 vCPUs (AMD EPYC).", "anneals by molecular dynamics, and relaxations with a learned potential, and not DFT (99 atoms): 94 s on one shared H100.", "relaxations with a learned potential, and not DFT, 2 runs (99 to 106 atoms): 1 s each on one shared H100.", "rev-vdW-DF2 relaxation of a slab in our DFT code, 9 runs (99 to 106 atoms): 97 to 448 s each on 16 vCPUs (AMD EPYC, Intel Xeon).", "rev-vdW-DF2 single point on a slab in our DFT code, with a search for lower electronic states, 4 runs (99 to 106 atoms): 75 to 1,156 s each on 16 vCPUs (AMD EPYC, Intel Xeon).", "a search for a fragment's poses with the learned potential PET-MAD (103 atoms): 767 s on 16 vCPUs (AMD EPYC).", "a search for a fragment's poses among spectators with the learned potential PET-MAD (106 atoms): 457 s on 16 vCPUs (Intel Xeon).", "r²SCAN+rVV10 single point on a slab in our DFT code, with a search for lower electronic states, 2 runs (99 to 106 atoms): 286 to 567 s each on 16 vCPUs (AMD EPYC, Intel Xeon).", "optB88-vdW single point on a slab in our DFT code, with a search for lower electronic states, 2 runs (99 to 106 atoms): 90 to 257 s each on 16 vCPUs (AMD EPYC, Intel Xeon).", "RPBE single point on a slab in our DFT code, with a search for lower electronic states, 2 runs (99 to 106 atoms): 61 to 119 s each on 16 vCPUs (AMD EPYC).", "rev-vdW-DF2 force constants of an adsorbate by finite differences in our DFT code, 2 runs (106 atoms): 679 to 917 s each on 16 vCPUs (AMD EPYC)."]}